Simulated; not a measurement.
{"material": "amorphous Zr₅₀Ta₁₉Ti₁₇Al₁₄ oxide", "nominal_atomic_percent": {"Al": 4.63, "O": 66.94, "Ta": 6.28, "Ti": 5.62, "Zr": 16.53}, "how_its_cells_were_made": "The learned potential PET-MAD-S 1.6 cooled 6 melts of about 99 atoms (starting temperature 3200 to 4300 K) at 71 to 96 K/ps, with its pressure corrected to DFT's, to 45% of their starting temperature, and then to 300 K in a few ps. VASP, in r²SCAN+rVV10 without spin, then relaxed each glass's atoms and volume at 0 K. Springs kept the hot anions from pairing. So fast a quench leaves more disorder than a real glass has, and the composition may really crystallise or unmix.", "cell": "Number 3 of 6. One cell's values scatter about the glass's.", "atoms_in_the_cell": {"Al": 4, "O": 67, "Ta": 6, "Ti": 6, "Zr": 17}, "structure": {"method": "A learned potential's quench, last relaxed in r²SCAN+rVV10 by our DFT code.", "cubic_cell_side_angstrom": 10.786, "positions_angstrom": {"Al": [[5.15, 5.24, 8.93], [7.35, 2.85, 1.61], [9.0, 2.91, 4.06], [4.43, 2.52, 8.44]], "O": [[7.49, 4.67, 1.46], [5.73, 3.72, 8.39], [6.27, 2.39, 2.97], [5.45, 5.1, 5.74], [6.15, 6.07, 2.92], [2.29, 3.29, 2.62], [3.87, 9.93, 0.92], [5.29, 9.86, 9.47], [7.56, 6.97, 4.91], [6.5, 10.25, 1.21], [8.84, 2.31, 2.25], [10.24, 7.84, 4.15], [3.22, 2.5, 7.18], [1.91, 8.43, 4.91], [5.73, 0.85, 5.98], [10.75, 2.56, 3.65], [0.95, 9.98, 6.63], [3.36, 6.68, 5.99], [9.84, 5.35, 2.89], [6.99, 9.58, 3.8], [9.7, 4.04, 5.4], [1.14, 1.18, 8.76], [5.91, 7.66, 0.96], [5.72, 1.29, 8.67], [6.75, 2.15, 0.12], [0.23, 1.95, 6.53], [6.89, 8.96, 7.1], [9.53, 10.52, 0.77], [3.48, 4.99, 8.16], [4.09, 1.7, 1.59], [1.22, 9.88, 10.35], [7.64, 4.22, 4.08], [3.41, 7.87, 9.97], [4.83, 7.92, 4.23], [3.22, 10.55, 7.64], [1.57, 7.22, 8.12], [5.51, 6.75, 8.09], [3.64, 5.29, 3.95], [8.29, 1.49, 4.73], [6.65, 5.8, 10.06], [4.1, 2.88, 4.59], [9.48, 10.17, 8.76], [1.44, 6.27, 3.11], [2.39, 0.93, 5.08], [9.25, 9.19, 5.95], [7.59, 8.39, 9.68], [1.57, 4.46, 5.54], [1.38, 6.99, 0.43], [0.46, 1.83, 0.47], [3.81, 2.26, 10.03], [9.84, 4.81, 10.68], [10.18, 10.44, 3.77], [9.47, 7.4, 0.28], [0.91, 8.89, 2.02], [9.19, 7.18, 7.99], [1.75, 0.65, 2.58], [4.27, 5.4, 10.53], [0.29, 4.02, 8.36], [4.46, 8.71, 6.71], [1.74, 4.3, 10.59], [8.44, 4.38, 8.39], [4.55, 0.04, 3.48], [9.46, 2.12, 9.59], [4.88, 4.26, 1.81], [8.32, 2.09, 7.25], [8.47, 7.8, 2.48], [3.4, 7.89, 2.25]], "Ta": [[3.03, 7.06, 3.99], [1.87, 1.01, 6.89], [9.8, 3.28, 7.09], [3.19, 1.46, 3.39], [10.65, 0.43, 9.87], [2.27, 8.78, 0.68]], "Ti": [[0.16, 9.37, 4.95], [0.05, 3.48, 10.11], [8.01, 5.72, 3.19], [8.39, 8.46, 4.37], [5.88, 5.65, 1.08], [8.63, 8.86, 7.76]], "Zr": [[0.86, 4.35, 3.75], [5.48, 4.17, 3.84], [6.6, 0.78, 4.25], [3.29, 3.46, 0.82], [5.62, 7.15, 6.03], [2.46, 8.53, 6.96], [5.51, 7.96, 9.76], [5.33, 10.39, 7.4], [7.47, 2.64, 8.91], [5.14, 0.7, 0.05], [10.55, 1.02, 2.28], [8.67, 6.14, 9.61], [10.65, 7.18, 2.02], [3.41, 4.47, 6.13], [2.31, 6.1, 9.57], [5.12, 9.11, 2.49], [8.17, 9.02, 0.74]]}}, "density": {"method": "The volume that VASP's r²SCAN+rVV10 gave after the learned potential's quench.", "known_error": "It was 4% from the measured density (root mean square) in 45 oxide glasses and dense films.", "g_per_cm3": 5.43}, "thermal_conductivity": {"method": "Calculated by the harmonic theory of Allen and Feldman, in r²SCAN+rVV10 without spin, by our plane-wave PAW DFT code. That relaxed the cell's atoms again at its volume, to 0.003 eV/Å, and found its force constants by perturbation theory, at 500 eV and Γ. They were interpolated to 4×4×4 wavevectors, with the long-ranged forces of the Born charges. A mode's diffusivity sums its couplings to the others by the heat flux, and we gave that sum's delta function a Gaussian's standard deviation of 1.2 meV, which is four spacings of the lower half of the modes. The modes have Bose–Einstein statistics, and the structure is frozen at every temperature. Anharmonicity, the long free paths of sound waves, any electrons' heat and a film's interfaces are left out.", "known_error": "It usually reads low, and it failed its check on films. For about 55 bulk oxide glasses at room temperature, it gave a median 0.8 of the measured value, and 0.65 to 1.1 for eight in ten. About a quarter of those were measured as diffusivities, which we multiplied by our own heat capacities. For 19 oxide and nitride films the median was 0.8 too, but that range was 0.5 to 1.6, and it predicted the changes between one laboratory's films no better than assuming none. In–Zn and In–Ga–Zn oxides read 0.45 to 0.75, and no oxide of Hf or Zr could be checked. Other temperatures are nearly unchecked, and the cold values can be much lower still, as Si₃N₄'s was at 100 K.", "at_300_k_w_per_m_k": 0.919, "along_x_y_and_z_at_300_k_w_per_m_k": [0.948, 0.914, 0.895], "by_temperature_w_per_m_k": {"100 K": 0.432, "150 K": 0.616, "200 K": 0.751, "250 K": 0.849, "300 K": 0.919, "400 K": 1.01, "500 K": 1.06, "600 K": 1.09}}, "dielectric_response": {"method": "Perturbation theory in r²SCAN+rVV10 by our DFT code, on a shifted 2×2×2 mesh, with the ions' part from the harmonic modes at Γ. One soft mode can dominate that part in a cell.", "known_error": "These weren't themselves checked against measurements. In 356 oxide cells both constants were a median 2% above those of a method in VASP, whose static constant erred by about 25% against measured oxides. That one was 1.6 to 1.8 times too high for five of nine films with much La or Zr, and only 0.4 to 0.6 of the four highest measured constants, those of Nb₂O₅, SrTa₂O₆, LaLuO₃ and a bismuth borate.", "electronic_dielectric_constant": 4.51, "static_dielectric_constant": 22.0, "mean_born_charges_e": {"Al": 3.05, "O": -2.5, "Ta": 6.41, "Ti": 4.7, "Zr": 5.21}}, "run_times": ["r²SCAN+rVV10 relaxation, perturbation theory with a field and Allen–Feldman sums in our DFT code (100 atoms): 540 s on 16 vCPUs (AMD EPYC)."]}